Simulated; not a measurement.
{"formula": "Ca2Pt7GaAs3", "space_group": "I-4m2", "property": "optical response and colour of a metal", "method": {"name": "r²SCAN", "program": "dft", "known_error": "In our tests on 21 metals, its reflectance near 633 nm missed the measured one by 4 percentage points in the median, but by 19 to 28 in copper, TiN and AuAl₂, and in an earlier test by 38 in VN."}, "notes": ["The spectrum is that of independent particles, without local fields or spin–orbit coupling. The free electrons' damping isn't calculated, but taken as 0.1 eV. The transitions between bands are smeared by 0.1 eV, and their lifetimes, which would smooth peaks and dips, are left out.", "A reflectance is a flat surface's at normal incidence, and the colour is that of its mirror reflection in daylight. They and ε are means over polarisations. The film is free-standing and has that mean ε, and the sunlight is AM1.5G. The sphere is far smaller than the wavelength, and a value for a range is a mean over photon energy.", "The lowest plasmon is taken as the first energy at which ε₁ rises through zero with an ε₂ under 2, or under 5 if that zero is sharp. The strongest peak of energy loss can lie far higher. Over 8 eV ε₁ often grazes zero, so the plasmon can be many eV wide, and another zero could have counted. Its energy hasn't been tested against measurement."], "values": {"unscreened_plasma_energy_of_free_electrons_eV": 2.2, "least_unscreened_plasma_energy_over_polarisations_eV": 1.16, "polarisation_of_plasmon_and_onset": "across c", "lowest_plasmon_eV": 14.51, "interband_onset_eV": null, "reflectance_percent": {"450 nm": 47, "550 nm": 55, "633 nm": 57, "650 nm": 58}, "permittivity_at_633_nm": {"ε1": -2.0, "ε2": 22}, "interband_ε2": {"0.5 eV": 40, "0.75 eV": 33, "1 eV": 40, "1.25 eV": 33, "1.5 eV": 30, "2 eV": 21, "3 eV": 12, "5 eV": 7.3}, "plasmonic_quality_−ε1/ε2_at_633_nm": 0.09, "colour_CIELAB": {"L*": 79, "a*": -1, "b*": 6, "C*": 6}, "sunlight_absorbed_by_an_opaque_piece_percent": 44, "daylight_through_a_10_nm_film_percent": 23, "width_of_hyperbolic_range_eV": 0.0, "absorption_of_a_small_sphere_in_water_um2_per_um3": {"400 to 700 nm": 17, "700 to 1350 nm": 4.2}, "mean_interband_ε2_from_800_to_2500_nm": 35}, "structure": {"cell": {"a": 4.066, "c": 28.286}, "sites": [["Ca", "4e", 0, 0, 0.3356], ["Pt", "2a", 0, 0, 0], ["Pt", "4e", 0, 0, 0.2031], ["Pt", "4f", 0, 0.5, 0.0665], ["Pt", "4f", 0, 0.5, 0.5692], ["Ga", "2b", 0, 0, 0.5], ["As", "2c", 0, 0.5, 0.25], ["As", "4e", 0, 0, 0.1192]], "relaxed_in": "r²SCAN", "starting_structure": "a calculated one, made by putting other elements into a structure from the Materials Project or the Crystallography Open Database and relaxing it with the learned potential PET-OMat"}, "ground_state": {"method": "r²SCAN", "program": "dft", "energy_above_hull_meV_per_atom": 31, "magnetic_order": "none"}, "notes_on_the_results": {"notes": ["The free electrons' plasma energy is 2.20 eV (2.6 across c and 1.2 along c). The plasmon is given for light polarised across c, where the crystal conducts best. That polarisation's ε₁ first rises through zero at 0.48 eV, but with an ε₂ of 46 that is too damped to count as a plasmon. The lowest zero that is sharp, or has little loss, is the plasmon at 14.51 eV.", "Up to 8 eV, the mean ε₂ of the transitions between bands has a local peak of 41 at 1.0 eV. For light polarised across c, the ε₂ of the transitions between bands is already over 1 at 0.3 eV, the lowest energy that is looked at, so no onset is given. A clear window, in which it stays under 1 just above the plasmon, is looked for only where the plasmon lies under 5 eV.", "At 633 nm, depending on the polarisation, it reflects 55% across c and 60% along c, a contrast of 5 points.", "The absorption of a small sphere of it in water has no strong, clear peak between 0.5 and 5 eV, but rises to 58 μm² per μm³ by 5 eV. The sphere's plasmon needs ε₁ near −3.5 and a small ε₂.", "From 3.10 eV to 4.26 eV, ε₁ is negative for one polarisation and positive for another, and that is the widest of several such stretches. But to count as hyperbolic it has to be larger in size than ε₂ in both, and no such range is 0.05 eV wide. Within that stretch it comes nearest at 3.45 eV, where ε is 2.2 + 8.8i across c and −2.5 + 9.9i along c."]}, "run_times": {"this_property": ["r²SCAN single point with independent-particle optics (13 atoms, 256 k-points, 128-point k-mesh for the optics, 219 bands, k·p interpolation between the k-points): 2.6 min on 4 vCPUs (AMD EPYC)."]}}